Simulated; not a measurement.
{"formula": "NiInTaSe3", "space_group": "P2_1/m", "property": "orbital make-up of the electronic states", "method": {"name": "r²SCAN, with Löwdin's projections of the states", "program": "our DFT code", "known_error": "In our tests on 61 crystals, our DFT code and VASP agreed within 0.05 eV on a centre and 1 point on a share nine times in ten, but another choice of orbitals often changes a share by 10 to 60% of itself, and typically moves a centre by 0.1 eV, or by 0.3 for an early metal's d and 0.7 for a metal's p."}, "notes": ["Our DFT code projects the states on free atoms' orbitals, made orthogonal by Löwdin's method, and our own script averages over energy, so counts and shares are approximate.", "A shell's centre is the mean energy of the middle 80% of its filled states, over all its element's atoms, and its marks are the means around their 10% and 90% points. Its count includes its share of the bonds, so a formally empty shell has one too.", "Energies are from the Fermi level, and states are counted down to −12 eV, or −17 for In 5s, In 5p, Ta 5d and Se 4p. A shell may have gaps between its marks, so its centre is a mean and needn't be a level. Weight in a distant band can pull a mark far out, and the centre too.", "Densities of states are of both spins, and are converged to about 5%, except beside narrow peaks and in dips. Those at the Fermi level are averaged over about 0.1 eV, so beside a steep edge they take in its tail.", "The rest of the states lies in shells that aren't named, such as most elements' outer s, or in no orbital, as between the atoms. Most metals' empty p shells aren't projected on, so their neighbours' counts and shares take in part of that weight.", "These states are calculated without spin–orbit coupling, which would split In 5p, Se 4p and Ta 5d."], "caution": "The crystal's structure or ground state is in some doubt; see the notes after the results.", "values": {"filled_shells": {"Ni 3d": {"electrons_per_atom": 8.8, "centre_eV": -2.13, "lower_mark_eV": -4.2, "upper_mark_eV": -0.9}, "In 5s": {"electrons_per_atom": 1.8, "centre_eV": -4.19, "lower_mark_eV": -6.9, "upper_mark_eV": -1.7}, "In 5p": {"electrons_per_atom": 1.0, "centre_eV": null, "lower_mark_eV": null, "upper_mark_eV": -1.6}, "Ta 5d": {"electrons_per_atom": 3.9, "centre_eV": -3.69, "lower_mark_eV": null, "upper_mark_eV": -1.0}, "Se 4p": {"electrons_per_atom": 4.5, "centre_eV": -4.19, "lower_mark_eV": -6.3, "upper_mark_eV": -1.7}}, "states_at_the_fermi_level_per_eV_per_atom": 0.11, "mean_states_per_eV_per_atom_in_ranges_from_the_fermi_level": {"−1.5 to 0 eV": 0.47, "−0.3 to 0 eV": 0.16, "0 to 0.3 eV": 0.27, "0 to 1.5 eV": 0.5}, "shares_at_the_fermi_level_percent": {"Ta 5d": 35, "Ni 3d": 28, "Se 4p": 22, "In 5p": 9, "In 5s": 1, "the rest": 5}, "states_at_the_fermi_level_per_eV_per_atom_of_its_element": {"Ni 3d": 0.18, "In 5s": 0.007, "In 5p": 0.057, "Ta 5d": 0.23, "Se 4p": 0.048}}, "structure": {"cell": {"a": 8.233, "b": 3.597, "c": 9.888, "beta": 111.49}, "sites": [["Ni", "2e", 0.0248, 0.25, 0.1117], ["In", "2e", 0.4654, 0.25, 0.7939], ["Ta", "2e", 0.9649, 0.25, 0.6844], ["Se", "2e", 0.1765, 0.25, 0.942], ["Se", "2e", 0.2649, 0.25, 0.3334], ["Se", "2e", 0.8344, 0.25, 0.3858]], "relaxed_in": "r²SCAN", "starting_structure": "a calculated one from the Alexandria database"}, "ground_state": {"method": "r²SCAN", "program": "our DFT code", "energy_above_hull_meV_per_atom": 87, "magnetic_order": "none"}, "notes_on_the_results": {"notes": ["Part of In 5p lies far down, among the s bands, which pull its lower mark down to −14.3 eV, and can pull its centre too, which comes out at −5.58 eV, so neither is given as a value.", "Part of Ta 5d lies far down, among the s bands, which pull its lower mark down to −9.1 eV, so that isn't given as a value.", "Within 1.5 eV of the Fermi level the density of states, per eV and atom and averaged over about 0.1 eV, is highest (0.96) at −0.90 eV. It stays above half of that from −1.08 to −0.63 eV. Within 1.5 eV of the Fermi level it is lowest (0.10) at −0.05 eV.", "The remaining notes are on the crystal's structure and ground state.", "The ground state's bands, in r²SCAN, touch or overlap only slightly, and that functional can close a real gap."]}, "run_times": {"this_property": ["Our DFT code, r²SCAN single point with density of states (12 atoms, 200 k-points, 1,134-point k-mesh for the density of states): 61 s on 16 vCPUs (AMD EPYC)."]}}